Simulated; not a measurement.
{"formula": "AgAl5Te8", "space_group": "P-42m", "property": "band gap", "method": {"name": "HSE06, without phonons or spin–orbit coupling, but for the values that name the coupling", "program": "dft", "known_error": "In our tests on 80 compounds of Cu or Ag, HSE06 missed the measured gap by 0.35 eV on average, and was usually too narrow."}, "notes": ["The change that spin–orbit coupling makes to the gap is from HSE06 made self-consistent with it."], "caution": "The crystal's structure or ground state is in some doubt; see the notes after the results.", "values": {"band_gap_eV": 1.65, "gap_type": "indirect", "valence_top_at": "A", "conduction_bottom_at": "Γ", "least_direct_gap_eV": 1.69, "least_direct_gap_at": "M", "band_gap_with_spin_orbit_eV": 1.63, "least_direct_gap_with_spin_orbit_eV": 1.66}, "structure": {"cell": {"a": 5.94, "c": 12.338}, "sites": [["Ag", "1a", 0, 0, 0], ["Al", "1b", 0.5, 0.5, 0.5], ["Al", "4m", 0, 0.5, 0.2516], ["Te", "4n", 0.2329, 0.2329, 0.3871], ["Te", "4n", 0.2696, 0.2696, 0.8716]], "relaxed_in": "r²SCAN+rVV10", "starting_structure": "a calculated one, made by putting other elements into a structure from the Materials Project or the Crystallography Open Database and relaxing it with the learned potential PET-OMat"}, "ground_state": {"method": "r²SCAN+rVV10", "program": "dft", "energy_above_hull_meV_per_atom": 8, "band_gap_eV": 1.27, "band_gap_with_spin_orbit_eV": 1.26, "magnetic_order": "none"}, "notes_on_the_results": {"notes": ["The remaining notes are on the crystal's structure and ground state.", "Another structure of this formula, one built by analogy with a form of AgIn₅Te₈, in space group C2, lies 6 meV per atom below the crystal."]}, "run_times": {"this_property": ["HSE06 single point with band energies, 2 runs (14 atoms): 22 s (8 k-points, bands at 1 k-point) and 74 s (75 k-points, bands at 3 k-points) on 16 vCPUs (AMD EPYC).", "HSE06+SOC single point with band energies (14 atoms, 8 k-points, bands at 1 k-point): 87 s on 32 vCPUs (AMD EPYC).", "Together these used 72 vCPU-minutes."]}}